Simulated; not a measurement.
{"formula": "La2Ni5Si3", "space_group": "Ibam", "property": "plasma frequency and Fermi velocity", "method": {"name": "r²SCAN", "program": "The DFT code and BoltzTraP2 26.3.1", "known_error": "In our tests on 28 metals, its plasma frequencies missed the measured ones by 13% in the median and were mostly too high, most of all in the magnets Fe and FeSn, at 1.7 and 2.6 times the measured."}, "notes": ["BoltzTraP2 interpolated the bands from 832 irreducible k-points. The sums over the Fermi surface are at 300 K, without spin–orbit coupling. The plasma frequency is Drude's, unscreened. All electrons are taken to have one mean free path λ, which isn't calculated. Correlations that make electrons heavier are left out."], "structure": {"cell": {"a": 9.436, "b": 11.784, "c": 5.742}, "sites": [["La", "8j", 0.2456, 0.3693, 0], ["Ni", "4a", 0, 0, 0.25], ["Ni", "8g", 0, 0.2307, 0.25], ["Ni", "8j", 0.1182, 0.621, 0], ["Si", "4b", 0.5, 0, 0.25], ["Si", "8j", 0.1272, 0.1155, 0]], "relaxed_in": "r²SCAN", "starting_structure": "a calculated one from the Alexandria database"}, "values": {"plasma_frequency_eV": 2.59, "rms_fermi_velocity_1e5_m_per_s": 2.37, "resistivity_times_mean_free_path_1e-16_ohm_m2": 19.1, "lowest_plasma_frequency_eV": 2.05, "highest_plasma_frequency_eV": 3.16, "resistivity_times_mean_free_path_along_best_axis_1e-16_ohm_m2": 13.3, "resistivity_times_mean_free_path_along_worst_axis_1e-16_ohm_m2": 28.8}, "ground_state": {"method": "r²SCAN", "program": "dft", "energy_above_hull_meV_per_atom": 79, "magnetic_order": "none"}, "notes_on_the_results": {"notes": ["The plasma frequency is 3.16 eV along c, 2.43 along a and 2.05 along b, with a root mean square of 2.59. On their own k-mesh, these sums have 0.73 states per eV and atom at the Fermi level.", "The resistivity times λ is 13.3 × 10⁻¹⁶ Ω m² along c, 21.0 along a and 28.8 along b, with a harmonic mean of 19.1."]}, "run_times": {"this_property": ["r²SCAN single point with band energies, 8 runs (20 atoms, 192 k-points): from 11 s (bands at 54 k-points) to 1.7 min (bands at 331 k-points) on 16 vCPUs, summing to 6.3 min.", "BoltzTraP2, band interpolation and Boltzmann transport, 4 runs (20 atoms, 12 bands): from 3 s (120 irreducible k-points) to 7 s (832 irreducible k-points) on 4 vCPUs (AMD EPYC), summing to 18 s.", "Together these used 1.7 vCPU-hours."]}}